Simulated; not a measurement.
{"material": "amorphous Ge₃₄Sb₁₅Te₅₁", "nominal_atomic_percent": {"Ge": 34.0, "Sb": 15.0, "Te": 51.0}, "how_its_cells_were_made": "A learned potential (a NEP) cooled 6 melts of about 100 atoms (starting temperature 1200 K) at 0.7 to 2.1 K/ps, under 0.3 GPa, and another, PET-MAD, annealed them. VASP, in r²SCAN+rVV10 without spin, then relaxed each glass's atoms and volume at 0 K. The melts were cooled under a load, which was chosen to bring six trial glasses near their measured densities. So fast a quench leaves more disorder than a real glass has, and the composition may really crystallise or unmix.", "cell": "Number 2 of 6. One cell's values scatter about the glass's.", "atoms_in_the_cell": {"Ge": 34, "Sb": 16, "Te": 52}, "structure": {"method": "A learned potential's quench, last relaxed in r²SCAN+rVV10 by our DFT code.", "cubic_cell_side_angstrom": 14.88, "positions_angstrom": {"Ge": [[1.62, 6.83, 2.48], [8.68, 14.66, 11.07], [5.42, 6.61, 2.35], [0.12, 14.5, 3.18], [12.84, 7.34, 1.95], [12.02, 1.8, 4.09], [2.84, 12.07, 12.49], [0.93, 4.68, 11.94], [7.7, 8.82, 12.45], [11.54, 9.12, 10.51], [10.5, 10.66, 1.05], [3.67, 6.13, 9.17], [0.56, 3.22, 9.99], [10.28, 11.17, 5.98], [11.79, 7.29, 6.15], [1.08, 11.89, 8.75], [6.4, 10.72, 1.13], [3.54, 12.25, 2.05], [1.4, 9.26, 3.14], [14.43, 11.19, 14.7], [11.73, 4.29, 3.56], [4.24, 0.59, 13.63], [4.84, 13.02, 7.11], [13.06, 2.62, 9.62], [14.09, 6.32, 8.99], [12.59, 14.08, 6.21], [10.53, 12.12, 13.89], [1.92, 8.51, 11.97], [4.82, 10.07, 10.0], [13.43, 14.14, 11.76], [12.2, 1.26, 7.65], [4.74, 5.45, 4.43], [5.66, 9.0, 2.87], [10.49, 11.28, 11.52]], "Sb": [[10.56, 1.35, 14.88], [9.23, 2.54, 10.81], [5.5, 7.0, 6.48], [2.29, 1.18, 10.09], [8.67, 6.33, 9.69], [14.31, 10.56, 5.05], [7.35, 4.97, 7.34], [0.46, 14.85, 5.9], [3.66, 1.65, 4.07], [8.43, 11.47, 8.29], [9.14, 6.9, 2.67], [8.25, 0.47, 5.61], [2.86, 3.59, 1.17], [0.47, 3.46, 14.3], [6.4, 3.11, 11.2], [6.87, 14.72, 1.67]], "Te": [[7.15, 14.28, 8.03], [13.88, 2.61, 6.03], [14.3, 6.82, 11.57], [8.79, 14.2, 13.79], [11.36, 9.3, 4.26], [4.36, 9.89, 12.76], [7.3, 5.38, 1.14], [0.13, 14.51, 9.12], [5.24, 2.66, 14.87], [3.39, 5.42, 11.77], [3.01, 1.2, 6.77], [12.68, 13.51, 14.43], [1.73, 12.1, 6.01], [7.8, 11.33, 11.3], [13.76, 1.63, 2.05], [8.39, 9.11, 0.28], [5.63, 0.4, 11.41], [9.0, 3.3, 13.52], [6.03, 10.53, 7.25], [2.21, 10.02, 0.77], [3.56, 12.67, 9.68], [6.22, 7.28, 10.61], [2.52, 8.75, 9.28], [13.59, 5.96, 4.46], [11.88, 4.89, 8.87], [1.68, 0.89, 12.88], [1.89, 14.25, 1.3], [7.45, 8.34, 4.75], [4.99, 13.06, 14.66], [11.11, 13.57, 10.31], [9.17, 1.78, 2.41], [6.01, 3.16, 4.41], [14.84, 6.3, 0.47], [13.91, 8.46, 7.62], [8.02, 12.25, 2.59], [5.27, 14.2, 4.02], [5.36, 3.37, 8.55], [2.17, 5.12, 4.47], [12.73, 1.91, 12.12], [0.35, 10.91, 11.99], [10.12, 7.64, 12.28], [9.55, 5.14, 4.83], [3.67, 9.44, 4.52], [13.47, 12.31, 2.97], [11.22, 5.3, 1.12], [9.86, 2.35, 7.02], [12.39, 9.25, 14.53], [12.58, 11.69, 7.41], [10.42, 13.62, 4.67], [1.29, 4.9, 8.13], [9.75, 8.67, 8.37], [3.5, 6.4, 0.62]]}}, "density": {"method": "The volume that VASP's r²SCAN+rVV10 gave after the learned potential's quench.", "known_error": "It was about 4% under the measured density in 32 chalcogenide glasses and films.", "g_per_cm3": 5.57}, "thermal_conductivity": {"method": "Calculated by the harmonic theory of Allen and Feldman, in r²SCAN+rVV10 without spin, by our plane-wave PAW DFT code. That relaxed the cell's atoms again at its volume, to 0.003 eV/Å, and found its force constants by perturbation theory, at 300 eV and Γ. They were interpolated to 4×4×4 wavevectors. The long-ranged forces of the Born charges are left out in this cell, where the filled and empty levels at that k-point, which may be a defect's, lie within 0.5 eV, and the levels there are smeared by 0.05 eV. A mode's diffusivity sums its couplings to the others by the heat flux, and we gave that sum's delta function a Gaussian's standard deviation of 0.3 meV, which is four spacings of the lower half of the modes. The modes have Bose–Einstein statistics, and the structure is frozen at every temperature. Anharmonicity, the long free paths of sound waves, any electrons' heat and a film's interfaces are left out.", "known_error": "It usually reads low, and it failed its check on changes. For about 35 chalcogenide glasses and films at room temperature, it gave a median of about 0.75 of the measured value, and 0.6 to 1.15 for eight in ten. Most bulk selenides read about 0.7, as did Ge₂Sb₂Te₅, the best-measured film, while one laboratory's films and two Te-rich glasses mostly read high. It followed the changes among bulk Ge–Ga–Se glasses, but among like tellurides it did worse than assuming none. Other temperatures are unchecked, and many such glasses soften or crystallise below 600 K.", "at_300_k_w_per_m_k": 0.152, "along_x_y_and_z_at_300_k_w_per_m_k": [0.156, 0.151, 0.148], "by_temperature_w_per_m_k": {"100 K": 0.142, "150 K": 0.148, "200 K": 0.15, "250 K": 0.151, "300 K": 0.152, "400 K": 0.152, "500 K": 0.153, "600 K": 0.153}}, "notes_on_the_results": {"remarks": ["2 of the 6 melts showed Bragg peaks at first, and ended amorphous only when cooled again, faster."]}, "run_times": ["r²SCAN+rVV10 relaxation, perturbation theory and Allen–Feldman sums in our DFT code (102 atoms): 2,667 s on 16 vCPUs (AMD EPYC)."]}